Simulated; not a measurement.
{"title": "Si₂H₆(g) → SiH₃* + SiH₃*, at the two atoms of one dimer (bare As and bare As) on GaAs(001)-β2(2×4)", "sort": "dissociative adsorption", "process": "epitaxy on GaAs from the vapour, or its doping, pretreatment or contamination", "equation": "Si₂H₆(g) → SiH₃* + SiH₃*", "surface": "GaAs(001)-β2(2×4): two As dimers on top and one in a trench. It is clean. The site is the two atoms of one dimer (As and As), which are bare. That dimer is a top one. In the equation, * marks a group on the surface.", "molecules": ["disilane"], "series": [{"series": "dissociative adsorption, as the reaction changes (crystal: GaAs; face: (001)-β2(2×4); cover of the other sites: none; at the two atoms of one dimer (bare As and bare As))", "what_changes": "the reaction", "here": "Si₂H₆(g) → SiH₃* + SiH₃*"}, {"series": "dissociative adsorption, as the face changes (reaction: Si₂H₆(g) → SiH₃* + SiH₃*; crystal: GaAs; cover of the other sites: none)", "what_changes": "the face", "here": "(001)-β2(2×4), at the two atoms of one dimer (bare As and bare As)"}, {"series": "dissociative adsorption, as the crystal changes (reaction: Si₂H₆(g) → SiH₃* + SiH₃*; face: (001)-β2(2×4); cover of the other sites: none; at the two atoms of one dimer (bare As and bare As))", "what_changes": "the crystal", "here": "GaAs"}, {"series": "dissociative adsorption, as the site changes (reaction: Si₂H₆(g) → SiH₃* + SiH₃*; crystal: GaAs; face: (001)-β2(2×4); cover of the other sites: none)", "what_changes": "the site", "here": "at the two atoms of one dimer (bare As and bare As)"}], "method": {"slab": "The slab has 7 atomic layers, and was built at the bulk's r²SCAN+rVV10 lattice constants. Its lowest two layers are held, as is the underside's ending of H on three dangling bonds in four. The top's reconstruction and cover were chosen, and weren't tested against others. For this record DFT relaxed all but the 56 held atoms of the slab's 124 (Ga₄₄As₅₆H₂₄), in a periodic cell of 15.97 by 15.97 Å at 90° (2.55 nm²) that is 27.5 Å high.", "dft": "Plane-wave PAW DFT in our DFT code, with a cutoff of 510 eV (around which the plane waves fade out), the single k-point (0.25, 0.25), Gaussian smearing of 0.02 eV and a dipole correction. Each gas is one molecule in a box, at the same cutoff. Structures were converged on r²SCAN+rVV10's own forces, to 0.03 eV/Å unless a doubt says otherwise, by our optimiser, in which a learned potential only chooses the next point. Each energy is then a single point with a search for lower electronic states, magnetic ones included. The values in HSE06-D3(BJ), rev-vdW-DF2 and RPBE are such single points on r²SCAN+rVV10's structures, and not those methods' own minima or saddles. RPBE has no dispersion term, so can put a state that dispersion binds, as it does a large adsorbed molecule, far too high.", "search": "Paths were searched with the potential PET-MAD (PET-MAD-S 1.6, learned from r²SCAN without spin), with D3(BJ) added. From 2 choices of reacting atoms it relaxed 112 poses with the bonds half made, tried to climb from 16 of them to saddles, and drove the bonds from 10 other starts, and found 26 paths, repeats included. 4 of the lowest paths were then tried in DFT. The record gives one that runs downhill from the gas if there is one, and otherwise the lowest, preferring those without side reactions. Each saddle has a negative curvature in DFT, and was followed down on both sides. A lower path, or another reaction altogether, may exist. Any barrier between the gas and the path's start wasn't searched for in DFT.", "zero_point_terms": "They are harmonic, from the vibrations of 14 atoms at and around the reacting bonds, with all the others held. Each is for r²SCAN+rVV10's own states, and needn't suit a method whose value is between others.", "warnings": "The optimiser's points go through the program's interface for dynamics, which can warn of a trajectory's energy whenever the search jumps to an unrelated structure. A real change of electronic state at a given structure shows against its single point, and is then listed as a doubt."}, "known_errors": ["This sort of step missed our check against measurements. Against 3 measured activation energies of hydrides' and HCl's sticking on Si(001) and Ge(001), with zero-point terms added and the lowest of our mechanisms for each, r²SCAN+rVV10 was off by 0.33 eV on average (98% of their mean size), and too low in each. On the same structures the error was 0.26 eV (77%) in HSE06-D3(BJ), 0.21 eV (62%) in rev-vdW-DF2, 0.19 eV (57%) in RPBE. An apparent activation energy of sticking is only a rough measure of the saddle's energy from the gas.", "In 94 random steps of this kind, a second search with two to four times the tries found a path more than 0.1 eV lower, or one with no barrier, in 6, where barriers averaged 1.0 eV. Six slower ones hadn't ended, and neither search can find a mechanism that wasn't among its routes.", "On our structures, mostly of non-metals, VASP's single points repeated 133 of r²SCAN+rVV10's barriers to 0.008 eV on average (1% of their mean size), and 159 reaction energies to 0.012 eV (1%). A finer k-mesh moved such values by under 0.01 eV on average (under 1%), and by 0.17 eV at most.", "Energies are electronic ones, extrapolated to no smearing, with no zero-point, thermal or entropy terms and no spin–orbit coupling. They hold for this slab and coverage, and the slab's size wasn't varied for this case."], "reacting_bonds": {"site_and_mechanism": "SiH₃ goes to a surface As atom and SiH₃ to the other", "bonds_to_form": ["Si125–As6", "Si126–As4"], "bonds_to_break": ["Si125–Si126"], "bonds_free_to_break_or_stay": ["As4–As6"]}, "outcome": "One saddle was found on the path.", "values": [{"quantity": "barrier", "definition": "The energy of the saddle less that of the adsorbed complex. The path itself starts 0.16 eV above the latter, and no barrier between those two was calculated.", "eV": {"r²SCAN+rVV10": 2.1, "HSE06-D3(BJ)": 2.15, "rev-vdW-DF2": 1.91, "RPBE": 1.8}, "agreement": "The slab's 3 methods with dispersion span 0.24 eV, or 11% of r²SCAN+rVV10's value.", "zero_point_term_to_add_eV": {"r²SCAN+rVV10": -0.02}}, {"quantity": "saddle's energy from the gas", "definition": "The energy of the saddle less that of the reactants apart. It's negative where the saddle lies below the gas's level.", "eV": {"r²SCAN+rVV10": 1.59, "HSE06-D3(BJ)": 1.42, "rev-vdW-DF2": 1.46, "RPBE": 2.05}, "agreement": "The slab's 3 methods with dispersion agree on the sign, and span 0.17 eV, or 11% of r²SCAN+rVV10's value. RPBE, without dispersion, has the same sign as r²SCAN+rVV10.", "zero_point_term_to_add_eV": {"r²SCAN+rVV10": -0.01}}, {"quantity": "reverse barrier", "definition": "The energy of the saddle less that of the path's end.", "eV": {"r²SCAN+rVV10": 0.74, "HSE06-D3(BJ)": 0.77, "rev-vdW-DF2": 0.68, "RPBE": 0.6}, "agreement": "The slab's 3 methods with dispersion span 0.09 eV, or 12% of r²SCAN+rVV10's value.", "zero_point_term_to_add_eV": {"r²SCAN+rVV10": -0.03}}, {"quantity": "largest rise", "definition": "Each method's own largest rise from one state to a later one, between the reactants and the products, among the states that it calculated. In r²SCAN+rVV10 it's from the adsorbed complex to the saddle.", "eV": {"r²SCAN+rVV10": 2.1, "HSE06-D3(BJ)": 2.15, "rev-vdW-DF2": 1.91, "RPBE": 2.05}, "agreement": "The slab's 3 methods with dispersion span 0.24 eV, or 11% of r²SCAN+rVV10's value.", "zero_point_term_to_add_eV": {"r²SCAN+rVV10": -0.02}}, {"quantity": "adsorption energy", "definition": "The energy of the adsorbed complex less that of the reactants apart. It's negative where the gas binds, before it reacts. Only places near the reacting sites were searched.", "eV": {"r²SCAN+rVV10": -0.51, "HSE06-D3(BJ)": -0.74, "rev-vdW-DF2": -0.45, "RPBE": 0.25}, "agreement": "The slab's 3 methods with dispersion agree on the sign, and span 0.29 eV, or 57% of r²SCAN+rVV10's value. RPBE, without dispersion, has the opposite sign to r²SCAN+rVV10.", "zero_point_term_to_add_eV": {"r²SCAN+rVV10": 0.01}}, {"quantity": "reaction energy", "definition": "The energy of the path's end less that of the reactants apart. It's negative where the step releases energy. The product is the minimum in which this path ends, and may not be the lowest.", "eV": {"r²SCAN+rVV10": 0.85, "HSE06-D3(BJ)": 0.65, "rev-vdW-DF2": 0.78, "RPBE": 1.45}, "agreement": "The slab's 3 methods with dispersion agree on the sign, and span 0.20 eV, or 24% of r²SCAN+rVV10's value. RPBE, without dispersion, has the same sign as r²SCAN+rVV10.", "zero_point_term_to_add_eV": {"r²SCAN+rVV10": 0.02}}, {"quantity": "reaction energy to the lowest product found", "definition": "The same equation's energy, to the lowest product of a separate search over sites and conformers, which a learned potential proposed and DFT relaxed. No path to that product was calculated. This case's series take this value. Its route or site, before it relaxed: SiH₃ goes to a surface As atom and SiH₃ to the other. In it As4 is bonded to Si125, Ga14 and Ga13; As6 is bonded to Si126, Ga17 and Ga16; Si125 is bonded to H131, H130, H132 and As4; Si126 is bonded to H128, H129, H127 and As6.", "eV": {"r²SCAN+rVV10": -0.46, "HSE06-D3(BJ)": -0.74, "rev-vdW-DF2": -0.26, "RPBE": 0.55}, "agreement": "The slab's 3 methods with dispersion agree on the sign, and span 0.48 eV, or 104% of r²SCAN+rVV10's value. RPBE, without dispersion, has the opposite sign to r²SCAN+rVV10."}], "rate_constants": {"about": "log₁₀ of rates in s⁻¹ over one saddle at one site, by harmonic transition-state theory. Each takes its method's energies, and r²SCAN+rVV10's quantum vibrations of the atoms that the zero-point terms cover, with those under 50 cm⁻¹ raised to that. The spread is that of the methods with dispersion. It isn't the whole error, since tunnelling, other paths, anharmonic motion and the other atoms' entropy are left out. None is given where a barrier is too low for the theory, or from a molecule that the method binds by under 3kT. They haven't been checked against measurements, and aren't rates of growth or etching.", "tables": [{"of": "From the gas over the saddle. It's for a free site and an ideal gas at 1 Torr, and holds while adsorbed molecules mostly desorb again. None is given where they would mostly fill the site.", "rates": [{"celsius": 400, "log10_per_second": {"r²SCAN+rVV10": -10.0, "HSE06-D3(BJ)": -8.8, "rev-vdW-DF2": -9.1, "RPBE": -13.5}, "spread_in_decades": 1.2}, {"celsius": 550, "log10_per_second": {"r²SCAN+rVV10": -7.7, "HSE06-D3(BJ)": -6.7, "rev-vdW-DF2": -7.0, "RPBE": -10.6}, "spread_in_decades": 1.0}, {"celsius": 700, "log10_per_second": {"r²SCAN+rVV10": -6.1, "HSE06-D3(BJ)": -5.2, "rev-vdW-DF2": -5.5, "RPBE": -8.5}, "spread_in_decades": 0.9}]}, {"of": "From the adsorbed complex over the saddle. The molecule can desorb instead, so this doesn't rank gases by how readily they react.", "rates": [{"celsius": 400, "log10_per_second": {"r²SCAN+rVV10": -3.4, "HSE06-D3(BJ)": -3.8, "rev-vdW-DF2": -2.0, "RPBE": null}, "spread_in_decades": 1.8}, {"celsius": 550, "log10_per_second": {"r²SCAN+rVV10": -0.5, "HSE06-D3(BJ)": -0.9, "rev-vdW-DF2": 0.6, "RPBE": null}, "spread_in_decades": 1.5}, {"celsius": 700, "log10_per_second": {"r²SCAN+rVV10": 1.5, "HSE06-D3(BJ)": 1.2, "rev-vdW-DF2": 2.4, "RPBE": null}, "spread_in_decades": 1.2}]}, {"of": "Backwards from the path's end over the saddle.", "rates": [{"celsius": 400, "log10_per_second": {"r²SCAN+rVV10": 6.3, "HSE06-D3(BJ)": 6.1, "rev-vdW-DF2": 6.7, "RPBE": 7.3}, "spread_in_decades": 0.6}, {"celsius": 550, "log10_per_second": {"r²SCAN+rVV10": 7.3, "HSE06-D3(BJ)": 7.1, "rev-vdW-DF2": 7.6, "RPBE": 8.1}, "spread_in_decades": 0.5}, {"celsius": 700, "log10_per_second": {"r²SCAN+rVV10": 7.9, "HSE06-D3(BJ)": 7.8, "rev-vdW-DF2": 8.2, "RPBE": 8.7}, "spread_in_decades": 0.4}]}]}, "states": {"about": "All of these are r²SCAN+rVV10's, unless a key names another method. An atom's number is its place in the cell, and a bonded neighbour is any atom within about 1.3 times the sum of the covalent radii, which at a saddle can be a mere contact. Energies count from the surface before the step, with any arriving gas far away. An imaginary wavenumber is from DFT's curvature along a direction that the optimiser's model gave, so its size is a lower limit. Stiff vibrations are the harmonic ones above 1300 cm⁻¹, of the atoms around the reacting bonds alone. Bader's charges are left out where their basins were doubtful, and on a slab with covalent bonds between like atoms, where their signs can mislead. Löwdin's are on another scale, and are too positive by the electrons that their orbitals miss, as their mean shows. A slab's gap and edges are those of the whole thin slab at its k-points, surface states and underside included, so they aren't the material's own. Those points omit Γ, so they can overstate even the slab's gap, and serve only to compare states. Where a molecule has no bound empty level, its LUMO is a state of its box. The dipole is the whole cell's, and is positive where its positive end is on top.", "in_order": [{"state": "the surface before the step", "is": "a minimum", "lengths_Å": {"As4–As6": 2.51}, "bonded_neighbours_Å": {"As4": "Ga14 2.39, Ga13 2.52, As6 2.51", "As6": "Ga17 2.39, Ga16 2.52, As4 2.51"}, "loewdin_charges_e": {"As4": -0.03, "As6": -0.03, "mean of all atoms": 0.03}, "gap_eV": {"r²SCAN+rVV10": 1.57, "HSE06-D3(BJ)": 2.01}, "band_edges_from_the_vacuum_eV": {"r²SCAN+rVV10": {"highest_filled": -5.35, "lowest_empty": -3.77}, "HSE06-D3(BJ)": {"highest_filled": -5.56, "lowest_empty": -3.55}}, "dipole_e_Å": -0.84}, {"state": "the arriving gas", "is": "a molecule of Si₂H₆", "lengths_Å": {"Si125–Si126": 2.34}, "stiff_vibrations_per_cm": [2209, 2214, 2215, 2216, 2224, 2225], "bonded_neighbours_Å": {"Si125": "H130 1.48, H131 1.48, H132 1.48, Si126 2.34", "Si126": "H129 1.48, H128 1.48, H127 1.48, Si125 2.34"}, "loewdin_charges_e": {"Si125": 0.4, "Si126": 0.4, "mean of all atoms": 0.05}, "homo_lumo_gap_eV": {"r²SCAN+rVV10": 7.19, "HSE06-D3(BJ)": 7.45}}, {"state": "the adsorbed complex", "is": "a minimum off the path, the lowest that was found with the gas whole, which may lie at another site", "energy_eV": -0.51, "lengths_Å": {"Si125–Si126": 2.35, "H130–Ga17": 2.34, "H129–Ga20": 2.36}, "stiff_vibrations_per_cm": [2066, 2084, 2205, 2213, 2229, 2236], "bonded_neighbours_Å": {"Ga17": "As6 2.40, As31 2.42, As35 2.45", "Ga20": "As8 2.40, As23 2.41, As35 2.46", "Si125": "H131 1.48, H132 1.49, H130 1.50, Si126 2.35", "Si126": "H128 1.48, H127 1.49, H129 1.50, Si125 2.35", "H129": "Si126 1.50", "H130": "Si125 1.50"}, "loewdin_charges_e": {"Ga17": 0.2, "Ga20": 0.2, "Si125": 0.42, "Si126": 0.42, "H129": -0.1, "H130": -0.1, "mean of all atoms": 0.03}, "gap_eV": {"r²SCAN+rVV10": 1.61, "HSE06-D3(BJ)": 2.04}, "dipole_e_Å": -0.71}, {"state": "the path's start", "is": "a minimum", "energy_eV": -0.35, "lengths_Å": {"Si125–As6": 4.19, "Si126–As4": 4.98, "Si125–Si126": 2.34, "As4–As6": 2.51}}, {"state": "the saddle", "is": "a saddle", "energy_eV": 1.59, "lengths_Å": {"Si125–As6": 2.38, "Si126–As4": 2.85, "Si125–Si126": 2.92, "As4–As6": 2.48}, "angles_deg": {"Si126–Si125–As6": 82, "As4–As6–Si125": 108, "Si125–Si126–As4": 86, "As6–As4–Si126": 82}, "imaginary_wavenumber_per_cm": 155, "stiff_vibrations_per_cm": [2064, 2108, 2146, 2168, 2208, 2243], "bonded_neighbours_Å": {"As4": "Ga14 2.46, Ga13 2.52, As6 2.48, Si126 2.85", "As6": "Si125 2.38, Ga17 2.42, Ga16 2.53, As4 2.48", "Si125": "H131 1.48, H132 1.48, H130 1.51, As6 2.38, Si126 2.92", "Si126": "H128 1.49, H127 1.49, H129 1.50, As4 2.85, Si125 2.92"}, "loewdin_charges_e": {"As4": 0.05, "As6": 0.06, "Si125": 0.47, "Si126": 0.17, "mean of all atoms": 0.03}, "gap_eV": {"r²SCAN+rVV10": 0.93, "HSE06-D3(BJ)": 1.22}, "dipole_e_Å": -1.04}, {"state": "the path's end", "is": "a minimum", "energy_eV": 0.85, "lengths_Å": {"Si125–As6": 2.35, "Si126–As4": 2.38, "Si125–Si126": 3.94, "As4–As6": 2.43}, "stiff_vibrations_per_cm": [2198, 2212, 2225, 2225, 2245, 2251], "bonded_neighbours_Å": {"As4": "Si126 2.38, As6 2.43, Ga13 2.70, Ga14 2.87", "As6": "Si125 2.35, Ga17 2.42, Ga16 2.52, As4 2.43", "Si125": "H132 1.48, H131 1.48, H130 1.48, As6 2.35", "Si126": "H127 1.48, H129 1.48, H128 1.49, As4 2.38"}, "loewdin_charges_e": {"As4": -0.1, "As6": 0.04, "Si125": 0.53, "Si126": 0.46, "mean of all atoms": 0.03}, "gap_eV": {"r²SCAN+rVV10": 1.17, "HSE06-D3(BJ)": 1.51}, "dipole_e_Å": -0.41, "other_bonds_since_the_reactants": "Ga13–Ga14 formed, and As4–Ga14 parted"}]}, "structures": {"about": "Positions in Å of the reacting groups and the atoms that hold them, with the vacuum along +z. The slab is periodic in its plane, so two bonded atoms may be printed a cell apart. The minima and saddles are r²SCAN+rVV10's.", "the path's start": "As4 8.02 6.72 15.61; As6 8.02 9.23 15.61; Ga13 6.08 6.19 14.10; Ga14 9.47 6.13 13.81; Ga16 6.07 9.78 14.11; Ga17 9.46 9.83 13.81; Si125 5.62 11.89 17.78; Si126 6.41 10.03 18.96; H127 6.05 8.74 18.31; H128 7.89 10.10 19.11; H129 5.80 10.06 20.32; H130 6.09 11.89 16.36; H131 4.14 11.92 17.78; H132 6.12 13.13 18.42", "the saddle": "As4 7.88 6.64 15.76; As6 7.95 9.10 15.41; Ga13 6.00 6.15 14.16; Ga14 9.33 6.12 13.84; Ga16 5.93 9.77 14.06; Ga17 9.50 9.92 13.74; Si125 7.62 10.14 17.53; Si126 6.83 7.43 18.29; H127 5.96 6.22 18.10; H128 8.07 6.95 18.97; H129 6.09 8.26 19.30; H130 8.20 11.43 17.03; H131 6.22 10.47 17.87; H132 8.48 9.74 18.67", "the path's end": "As4 7.90 7.38 16.08; As6 7.93 9.71 15.42; Ga13 6.27 6.30 14.22; Ga14 8.91 5.88 13.84; Ga16 5.85 9.97 14.02; Ga17 9.61 9.89 13.69; Si125 8.51 11.09 17.24; Si126 6.93 7.62 18.23; H127 6.64 6.24 18.68; H128 7.88 8.25 19.19; H129 5.68 8.41 18.21; H130 9.23 12.26 16.70; H131 7.28 11.50 17.95; H132 9.39 10.29 18.12"}, "run_times": ["relaxations with the learned potential PET-MAD and D3(BJ) (124 atoms): 31 s on 8 vCPUs (AMD EPYC).", "search for the step's paths with the learned potential PET-MAD and D3(BJ) (132 atoms): 1,218 s on 16 vCPUs (AMD EPYC).", "r²SCAN+rVV10 relaxation in our DFT code, with the learned potential PET-MAD choosing the steps, 5 runs (124 to 132 atoms): 89 to 223 s each on 16 vCPUs (AMD EPYC, Intel Xeon).", "r²SCAN+rVV10 single point in our DFT code, with a search for lower electronic states, 8 runs (124 to 132 atoms): 253 to 1,693 s each on 16 vCPUs (AMD EPYC, AMD EPYC 9755, Intel Xeon).", "r²SCAN+rVV10 relaxation of a molecule in our DFT code, with the learned potential PET-MAD choosing the steps (8 atoms): 16 s on 8 vCPUs (AMD EPYC).", "r²SCAN+rVV10 single point of a molecule in our DFT code, with a search for lower electronic states (8 atoms): 25 s on 8 vCPUs (AMD EPYC).", "r²SCAN+rVV10 search for saddles and their ends in our DFT code, with the learned potential PET-MAD choosing the steps (132 atoms): 4,895 s on 16 vCPUs (Intel Xeon).", "search for the lowest product with the learned potential PET-MAD and D3(BJ) (132 atoms): 276 s on 16 vCPUs (Intel Xeon).", "rev-vdW-DF2 single point in our DFT code, with a search for lower electronic states, 2 runs (124 to 132 atoms): 151 to 261 s each on 16 vCPUs (AMD EPYC).", "RPBE single point in our DFT code, with a search for lower electronic states, 2 runs (124 to 132 atoms): 142 to 206 s each on 16 vCPUs (AMD EPYC, Intel Xeon 6975P-C).", "a run of our DFT code that needed more memory, 3 runs (124 to 132 atoms): 432 to 1,628 s each on 16 vCPUs (AMD EPYC, AMD EPYC 9755).", "HSE06-D3(BJ) single point in our DFT code, with a search for lower electronic states (132 atoms): 44 s on one H100.", "ωB97M-V single point in our DFT code, with a search for lower electronic states (132 atoms): 129 s on one H100.", "rev-vdW-DF2 single point of a molecule in our DFT code, with a search for lower electronic states (8 atoms): 11 s on 8 vCPUs (AMD EPYC).", "RPBE single point of a molecule in our DFT code, with a search for lower electronic states (8 atoms): 6 s on 8 vCPUs (AMD EPYC).", "HSE06-D3(BJ) single point of a molecule in our DFT code, with a search for lower electronic states (8 atoms): 13 s on 8 vCPUs (AMD EPYC).", "HSE06-D3(BJ) single point in our DFT code, with a search for lower electronic states (124 atoms): 2,508 s on 32 vCPUs (Intel Xeon).", "rev-vdW-DF2 single points on 3 structures in our DFT code, with a search for lower electronic states (132 atoms): 1,491 s on 16 vCPUs (Intel Xeon).", "RPBE single points on 3 structures in our DFT code, with a search for lower electronic states (132 atoms): 1,058 s on 16 vCPUs (Intel Xeon).", "HSE06-D3(BJ) single points on 3 structures in our DFT code, with a search for lower electronic states (132 atoms): 115 s on one H100.", "r²SCAN+rVV10 force constants by finite differences in our DFT code, 4 runs (124 to 132 atoms): 1,491 to 3,591 s each on 16 vCPUs (AMD EPYC, Intel Xeon).", "r²SCAN+rVV10 force constants by finite differences in our DFT code (8 atoms): 80 s on 8 vCPUs (AMD EPYC)."]}